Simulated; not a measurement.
{"film": "amorphous In–Mg oxide (In:Mg = 5:1)", "defect": "one added H", "series": "Added H atoms in amorphous In–Mg oxide (In:Mg = 5:1), from site to site", "method": "Plane-wave PAW DFT in our DFT code, at the one k-point (¼, ¼, ¼) and at the film's own fixed lattice. r²SCAN found the structures, with the middle of a smooth cutoff at 330 eV in the searches and then at 540 eV. HSE06, DD-PBE0 and HISS are single points at those structures, at 510 eV. DD-PBE0 has 1/ε∞ = 0.254 of exact exchange, by the film's calculated ε∞, and HISS is a double range-separated hybrid. An even number of electrons was relaxed without spin, and then tested for a lower magnetic state in r²SCAN, but in the hybrids only at saddles with a narrow gap. \"HSE06, relaxed\" is no single point, but has each structure converged again in HSE06. At each charge DFT relaxed starting structures about the site, and for a full shell that stayed there a learned potential proposed more. The lowest form at the site was taken, which needn't be the lowest in the cell. Where hops were searched, it then settled, step by step, into any lower minimum that it reaches with its electrons kept, either over less than 0.2 eV or, if that minimum is no hop away, by a way no higher than its lowest hop. Values are for the settled form unless they say otherwise. H was searched throughout one sphere, of radius 3.5 Å about an O, so its forms lie at different places. At +1 it's a hydroxyl. At −1 it was searched as H⁻ on metal, and separately as a hydroxyl beside two electrons that metals trap within 4.2 Å of the H, and a level takes the lower of those in each method unless it says otherwise. That second search mostly began by drawing two metals together as the O between them made way, or by making room for a lone pair on any Sn, Sb or Ge. It had no learned potential, hops or settling, so how fast its form arises is unknown, and charge 0 wasn't started from it. A formation energy has the Fermi level at the conduction edge, counts O from ½O₂ and H from ½H₂ at rest, and has Kumagai and Oba's correction for a charge's images. A level (q/q′) is the Fermi level at which those charges tie. Levels are counted from the same method's conduction edge in the perfect cell, with its atoms at rest, so a negative one is in the gap and a positive one in the band. That edge is at Γ, from a 2×2×2 mesh. Electrons that spread over more than a quarter of the atoms are the band's, and give no value. Atoms' shares and charges, lengths and harmonic wavenumbers are r²SCAN's. A free energy adds the ideal gas and three modes for each atom that comes or goes, and no other change in the film's vibrations or edges. To see whether the glass itself had relaxed, each full shell's form was undone, with any missing O put back in the best of up to 25 holes. A form one hop away wasn't, and may include such a gain. It's the end of one of the lowest few hops, and others may end lower. A metal counts as bonded to O and to H within 2.65 and 2.45 Å for In and 2.65 and 2.45 Å for Mg. A bond to O is broken or made if it passes that by 0.15 Å on both sides. Coordinates are in Å from the O, the vacant site, the H or the middle of two H.", "film's_making": "The film is modelled by 6 cubic and periodic cells of 145 atoms, with no surface and no hydrogen of their own. They're fully oxidised (In at +3, Mg at +2), so no cation dopes them, and they have no carriers. A learned potential cooled each from a melt, at 30 K/ps from 1,900 to 700 K, at no pressure. Its cations began mixed at random, and cells so small can't show whether they would separate. 2 more of this film's cells were dropped for beginning to crystallise. r²SCAN relaxed the cells to zero pressure, though a cube keeps a shear stress, mostly of 1 to 2 GPa, and aged them: it put a vacancy (neutral, and +2) or a proton at each O, or a hydride beside each metal atom, relaxed, undid that and relaxed again, and kept forms that were over 0.04 eV lower with no O–O or metal–metal bond. A wider search can still find lower ones. A sputtered or ALD film isn't made so, and its structure may differ.", "known_errors": "A random sample of defects was repeated, across some tens of amorphous oxides of In or Sn with various other cations. At the same structures, 34 r²SCAN levels differed in VASP by 0.03 eV, and 70 formation energies by 0.05 (root mean squares; 2 and 4% of the gap). From each method's conduction edge, 136 levels lay on average 0.53 eV higher in r²SCAN than in the RPA with G₀W₀'s edge, and 0.38 higher in HSE06 (20 and 14% of G₀W₀'s gap). DD-PBE0's and HISS's differed from the RPA's by 2 and 4% of it (root mean squares), though their gaps are 19 and 23% wider. None of those was a one-electron level, or that of a hydroxyl's own search. At 16 sites in ten oxides with other cations than In, Ga and Zn, about 50% more starts were added to r²SCAN's search for a hydroxyl at −1. Fourteen kept their energy within 0.05 eV. One came out 0.09 eV higher, and one 0.74 lower, which lowers its level by about a third of r²SCAN's gap. The following tests are of the same methods in amorphous In–Ga–Zn oxides. At 34 sites r²SCAN's search was repeated with twice the effort and another seed. Of their 60 forms, 49 kept their energy within 0.05 eV. Seven came out lower, by up to 0.4 eV (about 30% of r²SCAN's gap), and four higher, by up to 0.75. Forms in five compositions were relaxed again in cells eight times as large, in r²SCAN at the lower cutoff and with no new search. Some bare vacancies then gave their electrons to the band, and fell by 0.4 to 1.5 eV (30% of r²SCAN's gap or more), so the small cell can hold forms that a film wouldn't. They were all three neutral ones whose filled level lay within 0.3 eV of the conduction edge, three of 13 from there to 0.7, and seven of nine at +1 within 0.6, but none of 13 deeper forms. With electrons kept at the defect, 39 levels moved by 0.05 eV (root mean square; 4% of that gap), and 81 formation energies by 0.06, but 20 others, in which more than five atoms move over 0.5 Å, by 0.18 (15%). Those tests were made before the hydroxyl was searched at −1. With about twice the starts its energy stayed within 0.05 eV at 17 of 24 sites, fell at six, by up to 0.3 eV (about 25% of r²SCAN's gap), and rose at one, by 0.4. A site then also starts from the whole cell's other minima, which lowered about one in eight, by a median of 0.3 eV and up to 1.2. Others may be missed by as much. In cells eight times as large, 20 forms with two electrons trapped beside one H were relaxed again too. Five of the nine whose filled level lay over r²SCAN's conduction edge or within 0.3 eV of it gave them to the band, but none of 11 deeper ones. With their electrons kept, their levels moved by 0.05 eV (root mean square; 3% of r²SCAN's gap). With the hydroxyl, 13 r²SCAN levels differed in VASP by 0.02 eV (2% of the gap), and 11 lay on average 0.57 eV over the RPA's, HSE06's 0.36 over, DD-PBE0's 0.04 under and HISS's 0.06 over (19, 12, 1 and 2% of G₀W₀'s gap). The correction for images puts its whole charge at the H, which by a model of two point charges lowers its level by about 0.02 eV.", "lab_check": "Nothing that this method gives for defects in this film has been checked against measurements. Against six measured amorphous oxides with Sn or Mg, HSE06's gaps were on average 31% too narrow, and HISS's and DD-PBE0's 12 and 15% off (root mean squares). What follows is of the same method in oxides of In, Ga and Zn alone. We found no measured thermodynamic level or formation energy of this defect in an amorphous film, so those and their trends with composition are unchecked. r²SCAN and HSE06 make H a shallow donor in crystalline ZnO, In₂O₃ and β-Ga₂O₃, as H or muonium is observed to be, while DD-PBE0 and HISS put its (+1/−1) level 0.3 eV under β-Ga₂O₃'s conduction edge. In dense amorphous InGaZnO₄ each method makes the lowest H⁺ stabler than the lowest H⁻ up to the conduction edge, in all eight cells, and in HSE06 no neutral atom was stable at any of 58 sites, as measured carriers and muons imply. A hydroxyl beside two trapped electrons, which was searched after that check, is stabler than the cell's lowest H⁺ at the edge in one of them in DD-PBE0 and HISS, and in none in r²SCAN or HSE06. With no bar set, H⁻'s filled level there (at the 50 or so sites where it stood out from the valence band) was on average 27% shallower in HSE06 than a measured state that grows with H but may be OH's, and 3 to 6% deeper in HISS and DD-PBE0. Five of hydrogen's harmonic wavenumbers in crystalline ZnO and In₂O₃ were 5.3% from measured ones in r²SCAN (root mean square, with the stretches' anharmonicity taken out), which just misses our bar of 5%. HSE06's gap of amorphous InGaZnO₄ is 21% under measured ones, and DD-PBE0's and HISS's are 8 to 9% over.", "cell": {"atoms": "In50 Mg10 O85", "side_Å": 12.32, "film's_density_g/cm³": 6.47}, "site": "cell 5, site 78, an O that was chosen at random, apart from its cell's others", "cell's_gap_eV": {"r²SCAN": 1.3, "HSE06": 2.19, "DD-PBE0": 2.91, "HISS": 3.08, "HSE06, relaxed": 2.23}, "calculated_static_permittivity_in_the_correction": 14.6, "charges": [{"charge": "+1", "starting_structures": "57, of which 7 went to another place or bonding", "hydrogen_is": "a hydroxyl", "hydrogen": [{"nearest_O_Å": 0.982, "next_O_Å": 2.03, "between_those_O_Å": 2.94, "nearest_O's_metals": "Mg at 2.07 Å (5 O), In at 2.22 Å (5 O), Mg at 2.41 Å (5 O)", "Bader_charge_e": 0.58}], "from_the_chosen_site_Å": 3.52, "film's_change": {"furthest_move": "O by 0.79 Å", "move_over_0.5_Å": "3 O", "bonds_broken": "2 In–O and 1 Mg–O", "bonds_made": "2 In–O"}, "atoms_within_3.5_Å_xyz": "H 0.00 0.00 0.00; O -0.61 -0.43 -0.64; O 1.65 1.08 0.48; O -1.09 0.42 1.99; Mg 0.45 -2.20 -0.66; Mg -1.03 1.92 -0.99; In -2.43 -0.68 0.61; O 0.35 -2.30 1.61; In 0.52 1.83 2.16; O -2.59 1.39 0.31; O -0.11 3.06 0.40; In 3.14 -0.29 0.30; O 2.44 -2.01 -0.69; In -0.56 -1.25 3.12; O 0.46 -2.09 -2.73; O -0.43 1.68 -3.01", "H's_wavenumbers_cm⁻¹": [3442, 1061, 756], "formation_energy_eV": {"r²SCAN": -1.09, "HSE06": -1.1, "DD-PBE0": -0.79, "HISS": -0.87, "HSE06, relaxed": -1.07}, "of_which_the_images'_correction_in_r²SCAN_eV": 0.07, "a_lower_form_one_hop_away": {"hop": "the proton moves to another O", "barrier_in_r²SCAN_eV": 1.04, "formation_energy_eV": {"r²SCAN": -1.15, "HSE06": -1.26, "DD-PBE0": -0.95, "HISS": -1.09, "HSE06, relaxed": -1.24}}, "to_add_for_a_free_energy_eV": {"for its H, against 0.05 bar of H₂": {"100 °C": 0.44}}}, {"charge": "0", "searched_without": "any start from the hydroxyl beside trapped electrons, which with one electron may be a form too, and the lowest", "starting_structures": "2, of which 1 trapped their charge elsewhere in the film and 1 gave electrons to the conduction band", "no_form": "r²SCAN found none here, and the hybrids weren't tried."}, {"charge": "−1", "searched_as": "H⁻ on metal", "starting_structures": "45, of which 6 went to another place or bonding and 9 gave electrons to the conduction band", "hydrogen_is": "H on metal", "hydrogen": [{"nearest_O_Å": 2.487, "its_metals": "In at 1.83 Å (4 O), In at 2.13 Å (5 O)", "Bader_charge_e": -0.44}], "from_the_chosen_site_Å": 2.54, "film's_change": {"furthest_move": "O by 1.67 Å", "move_over_0.5_Å": "2 O", "bonds_broken": "2 In–O", "bonds_made": "2 In–O and 1 Mg–O"}, "atoms_within_3.5_Å_xyz": "H 0.00 0.00 0.00; In 1.27 -0.85 -1.01; In -1.46 1.53 -0.31; O -1.86 -1.55 0.57; O 2.55 0.75 -0.43; In -0.18 -2.14 1.64; O -2.02 0.20 -1.93; O 1.93 -1.15 1.80; O -0.04 2.34 -1.71; O -1.96 1.36 1.73; O 1.18 2.39 1.38; O 0.14 -2.56 -1.70; O 0.75 -0.16 -3.00; Mg 2.48 0.82 1.68; In -1.98 -1.99 -1.57; O -0.38 -0.99 3.31", "H's_wavenumbers_cm⁻¹": [1426, 742, 704], "highest_filled_Kohn–Sham_level_with_over_8%_on_H,_where_near_or_over_the_valence_edge_eV": {"HSE06": -2.1, "DD-PBE0": -2.82, "HISS": -2.94, "HSE06, relaxed": -2.08}, "formation_energy_eV": {"r²SCAN": 1.46, "HSE06": 1.32, "DD-PBE0": 0.99, "HISS": 0.87, "HSE06, relaxed": 1.29}, "of_which_the_images'_correction_in_r²SCAN_eV": 0.08, "to_add_for_a_free_energy_eV": {"for its H, against 0.05 bar of H₂": {"100 °C": 0.29}}}, {"charge": "−1", "searched_as": "a hydroxyl beside two trapped electrons", "starting_structures": "89, of which 52 gave electrons to the conduction band, 4 went to another place or bonding and 6 trapped their charge elsewhere in the film", "hydrogen_is": "a hydroxyl", "hydrogen": [{"nearest_O_Å": 1.019, "next_O_Å": 1.5, "between_those_O_Å": 2.48, "nearest_O's_metals": "Mg at 1.97 Å (4 O), In at 2.19 Å (6 O), Mg at 2.49 Å (6 O)", "Bader_charge_e": 0.6}], "trapped_electrons": {"of_the_highest_filled_level": "In with 4 O has 18% (and gains 0.67 e), In with 4 O has 9% (and gains 0.28 e), In with 4 O has 6% (and gains 0.23 e)", "closest_of_those_metals": "In–In at 3.04 Å, against 3.69 in the perfect film"}, "from_the_chosen_site_Å": 2.79, "film's_change": {"furthest_move": "O by 3.20 Å", "move_over_0.5_Å": "4 O, 1 Mg and 1 In", "bonds_broken": "4 In–O and 1 Mg–O", "bonds_made": "3 In–O and 1 Mg–O"}, "atoms_within_3.5_Å_xyz": "H 0.00 0.00 0.00; O 0.85 0.53 -0.18; O -0.94 -1.14 0.18; Mg 0.96 -1.89 0.42; Mg 0.28 2.41 -0.29; In 0.98 0.11 -2.32; In -2.08 -0.44 1.72; O 1.05 -1.90 -1.68; O -0.47 0.75 2.80; O -1.27 -0.29 -2.82; In -2.62 -1.26 -1.28; O 0.43 2.17 -2.31; O -3.01 1.14 -1.20", "H's_wavenumbers_cm⁻¹": [2632, 1245, 1074], "trapped_electrons'_Kohn–Sham_level_eV": {"r²SCAN": -0.09, "HSE06": -0.58, "DD-PBE0": -1.25, "HISS": -1.06, "HSE06, relaxed": -0.67}, "formation_energy_eV": {"r²SCAN": 1.0, "HSE06": 0.75, "DD-PBE0": 0.45, "HISS": 0.5, "HSE06, relaxed": 0.69}, "of_which_the_images'_correction_in_r²SCAN_eV": 0.11, "relaxed_at_+1,_in_r²SCAN_at_the_lower_cutoff": {"over_the_form_given_at_+1_eV": 0.56, "film's_furthest_atom_from_its_first_place_Å": 3.23}}], "level_(+1/−1)_from_the_conduction_edge_eV": {"r²SCAN": 1.05, "HSE06": 0.93, "DD-PBE0": 0.62, "HISS": 0.68, "HSE06, relaxed": 0.88}, "that_level_with_each_form_at_−1_eV": {"searched as H⁻ on metal": {"r²SCAN": 1.27, "HSE06": 1.21, "DD-PBE0": 0.89, "HISS": 0.87, "HSE06, relaxed": 1.18}, "searched as a hydroxyl beside two trapped electrons": {"r²SCAN": 1.05, "HSE06": 0.93, "DD-PBE0": 0.62, "HISS": 0.68, "HSE06, relaxed": 0.88}}, "that_level_with_the_lower_forms_one_hop_away_eV": {"r²SCAN": 1.07, "HSE06": 1.0, "DD-PBE0": 0.7, "HISS": 0.8, "HSE06, relaxed": 0.97}, "stable_charge_at_the_conduction_edge,_before_any_hop": {"r²SCAN": "+1", "HSE06": "+1", "DD-PBE0": "+1", "HISS": "+1", "HSE06, relaxed": "+1"}, "those_methods_agree_on_it": true, "notes": ["At charge +1, it settled outside the places or the bonding that were searched, and the values are for where it went.", "In the second form at −1, in r²SCAN, the highest filled level lies over the conduction edge or within 0.3 eV of it, so in a larger cell the band may take its electrons.", "In the second form at −1, the film doesn't go back once the defect is undone, but in r²SCAN stays 0.51 eV over where it began."], "note_on_the_runs": "A run of rough relaxations has up to four, with the time of all and the steps of the longest.", "run_times": ["rough r²SCAN relaxations of a search, in our DFT code, 59 runs (145 to 146 atoms): 67 to 1,612 s each on 4 vCPUs (AMD EPYC, Intel Xeon).", "relaxations with a learned potential, and not DFT, 2 runs (146 atoms): 7 to 9 s each on one shared H100.", "r²SCAN relaxation and single point, in our DFT code, 6 runs (145 to 146 atoms): 152 to 414 s each on 8 vCPUs (AMD EPYC, Intel Xeon).", "single points in HSE06, DD-PBE0, HISS, with the search for lower states, in our DFT code, 3 runs (146 atoms): 648 to 1,093 s each on 16 vCPUs (AMD EPYC, Intel Xeon).", "HSE06 relaxation and single point, in our DFT code, 3 runs (146 atoms): 551 to 704 s each on 16 vCPUs (Intel Xeon).", "r²SCAN force constants by finite differences, in our DFT code, 3 runs (146 atoms): 202 to 1,277 s each on 8 vCPUs (AMD EPYC, Intel Xeon).", "the molecule H₂ in each method, in our DFT code (2 atoms): 42 s on one H200.", "single points in HSE06, DD-PBE0, HISS, with the search for lower states, in our DFT code (145 atoms): 58 s on one H100.", "HSE06 relaxation and single point, in our DFT code (145 atoms): 20 s on one H100.", "single points in r²SCAN, HSE06, DD-PBE0, HISS, with the search for lower states, in our DFT code (145 atoms): 109 s on one H100.", "single points in HSE06, with the search for lower states, in our DFT code (145 atoms): 37 s on one H100."]}